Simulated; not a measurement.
{"formula": "Ti3VPd", "space_group": "Ima2", "property": "relaxed structure and formation energy", "method": {"name": "r²SCAN", "program": "dft", "known_error": "On magnetic metals in our tests, it missed measured formation enthalpies by 0.08 eV per atom and volumes by 2% on average. Its competing phases and elements may have used any of our builds. Put on one zero, their energies agreed within 0.13 meV per atom in nine of ten, but about one magnetic run in fifty ended in another state."}, "notes": ["A learned potential took the relaxation's first steps, and DFT finished it. No distortion of lower symmetry was looked for, except any that an order of spins or orbitals brings, so the crystal may be unstable against one.", "The hull is built from a list of measured and predicted phases of these elements, in the same method. Most of those were relaxed by a learned potential and then loosely by DFT, which in a few left the potential's cell as it was.", "In our tests the cohesive energies of 22 transition metals missed by 0.4 eV per atom on average, and a compound carries its elements' errors in proportion.", "The states at the Fermi level are averaged over about 0.1 eV.", "A label such as Ti1 counts that element's sites, in the structure's order.", "The formation energy is relative to ω-Ti (lower in r²SCAN than its usual form), bcc V and fcc Pd (ferromagnetic in r²SCAN, unlike the real metal; the moments lower that metal by about 10 meV per Pd atom).", "Our list of phases has no other structure of this formula, so none was compared.", "r²SCAN can give a metal moments that are too large, or that the real one lacks, and can choose the wrong order."], "values": {"formation_energy_eV_per_atom": -0.206, "energy_above_hull_meV_per_atom": 75, "cohesive_energy_eV_per_atom": 4.77, "band_gap_eV": 0.0, "states_at_fermi_level_per_eV_per_atom": 0.83, "unenhanced_sommerfeld_coefficient_mJ_per_K2_per_mol_of_atoms": 1.95, "density_g_per_cm3": 6.2, "volume_Å3_per_atom": 16.12, "magnetic_order": "ferrimagnetic", "kind_of_order_is_decided_in_this_method": true, "net_moment_μB_per_formula_unit": 0.09, "dimensions_of_bonding": 3, "is_polar": true, "nearest_neighbours_Å": {"V–V": 2.35, "Ti–Pd": 2.45, "Ti–Ti": 2.87}, "neighbours": {"Ti1": "8 Ti at 2.87 to 3.20 Å, 4 V (2 at 2.87 and 2 at 3.16 Å) and 3 Pd (2 at 2.91 and 1 at 3.01 Å)", "Ti2": "2 Pd at 2.78 Å, 2 V at 2.83 Å and 9 Ti at 2.87 to 3.20 Å", "Ti3": "3 Pd (1 at 2.45, 1 at 2.54 and 1 at 2.88 Å, the nearest two 102° apart), 2 V at 2.85 Å and 7 Ti (4 at 2.87, 2 at 3.13 and 1 at 3.15 Å)", "V": "2 V at 2.35 Å, 2 Pd at 2.57 Å and 8 Ti at 2.83 to 3.16 Å [icosahedron]", "Pd": "8 Ti at 2.45 to 3.01 Å and 2 V at 2.57 Å"}, "shortest_distances_of_other_pairs_Å": {"Pd–Pd": 3.89}, "lowest_mixture_of_other_formulas": [{"formula": "Ti2VPd", "space_group": "P4/mmm", "share_of_atoms": 0.8, "formation_energy_eV_per_atom": -0.352, "structure_is_from": "OQMD"}, {"formula": "Ti", "share_of_atoms": 0.2}], "energy_above_that_mixture_meV_per_atom": 75}, "structure": {"cell": {"a": 4.705, "b": 12.959, "c": 5.288}, "sites": [["Ti", "4b", 0.25, 0.0652, 0], ["Ti", "4b", 0.25, 0.1989, 0.4905], ["Ti", "4b", 0.25, 0.6648, 0.6913], ["V", "4a", 0, 0, 0.4692], ["Pd", "4b", 0.25, 0.6401, 0.2327]], "relaxed_in": "r²SCAN", "before_relaxation": {"source": "a calculated one from the Alexandria database", "space_group": "Ima2", "cell": {"a": 4.717, "b": 12.965, "c": 5.297}, "sites": [["Ti", "4b", 0.25, 0.0663, 0], ["Ti", "4b", 0.25, 0.1996, 0.4903], ["Ti", "4b", 0.25, 0.6626, 0.693], ["V", "4a", 0, 0, 0.4654], ["Pd", "4b", 0.25, 0.6399, 0.2336]]}}, "run_times": {"relaxation_and_ground_state": ["The learned potential PET-OMat, first guess at the structure, which DFT may not use (10 atoms): 9 s on 4 vCPUs (Intel Xeon).", "r²SCAN single point (10 atoms, 64 k-points, spin-polarised): 88 s on 4 vCPUs (Intel Xeon).", "r²SCAN relaxation (10 atoms, 240 k-points, spin-polarised, 7 steps): 25 s on 16 vCPUs (AMD EPYC).", "r²SCAN single point, 5 runs (10 atoms, 288 k-points, light settings): from 21 s to 84 s (spin-polarised) on 4 vCPUs (Intel Xeon), summing to 5.1 min.", "r²SCAN single point, 20 runs (spin-polarised): from 22 s to 3.7 min (both of those: 20 atoms, 144 k-points, light settings) on 16 vCPUs, summing to 23 min.", "r²SCAN single point with band energies (10 atoms, 576 k-points, bands at 249 k-points, spin-polarised): 52 s on 16 vCPUs (Intel Xeon).", "Together these used 7.0 vCPU-hours."]}}